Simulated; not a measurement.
{"formula": "CsCrH4", "space_group": "C2/m", "property": "magnetic ground state among collinear orders", "method": {"name": "r²SCAN", "program": "dft", "known_error": "On insulators without a U in our tests, it told rightly whether a magnet has a net moment or is an antiferromagnet in 124 of 135, missed measured ordered moments by 0.4 μB on average, and gave an order to 9 of 22 that really have none. Its competing phases and elements may have used any of our builds. Put on one zero, their energies agreed within 0.13 meV per atom in nine of ten, but about one magnetic run in fifty ended in another state."}, "notes": ["The moments are spins alone, and a site's is that within a sphere whose radius is about 0.4 of its atom's shortest bond.", "A label such as H2 counts that element's sites, in the structure's order."], "caution": "Some of these results are doubtful; see the notes after them.", "structure": {"cell": {"a": 12.503, "b": 6.419, "c": 4.801, "beta": 104.6}, "sites": [["Cs", "4i", 0.1807, 0, 0.1477], ["Cr", "4i", 0.4651, 0, 0.7116], ["H", "4g", 0, 0.3191, 0], ["H", "4i", 0.3353, 0, 0.7388], ["H", "8j", 0.0854, 0.3365, 0.5694]], "relaxed_in": "r²SCAN", "starting_structure": "a calculated one from the Alexandria database"}, "values": {"magnetic_order": "antiferromagnetic", "kind_of_order_is_decided_in_this_method": true, "net_moment_μB_per_formula_unit": 0.0, "site_moments_μB": {"Cr": [1.85, -1.85], "H2": [0.03, -0.03]}, "list_of_orders": [{"order": "the ground state's order (spins opposed in all of the Cr–Cr pairs at 2.41 Å, all at 2.69 Å and all at 6.15 Å)", "energy_meV_per_magnetic_atom": -208}, {"order": "spins opposed in all of the Cr–Cr pairs at 2.41 Å, all at 2.69 Å and none at 6.15 Å", "energy_meV_per_magnetic_atom": -207}, {"order": "spins opposed in all of the Cr–Cr pairs at 2.41 Å, none at 2.69 Å and all at 6.15 Å", "energy_meV_per_magnetic_atom": -117}, {"order": "spins opposed in none of the Cr–Cr pairs at 2.41 Å, all at 2.69 Å and none at 6.15 Å", "energy_meV_per_magnetic_atom": -88}, {"order": "parallel spins", "energy_meV_per_magnetic_atom": 0}]}, "ground_state": {"method": "r²SCAN", "program": "dft", "energy_above_hull_meV_per_atom": 32}, "notes_on_the_results": {"notes": ["By their coarse meshes of k-points, the list's energies can be several meV off.", "Spins are opposed in all of the Cr–Cr pairs at 2.41 Å and in all at 2.69 Å. The spins form alternating (001) layers, 2.0 to 2.7 Å apart.", "This is the lowest state found from 25 collinear starts. The list's distances and energies, per Cr, are from rougher runs with fewer k-points, on one structure close to the final one. With the two compared states relaxed and with the full k-points, this state lies 187 meV per Cr below parallel spins. The list leaves out further states, from −88 up.", "Without a U, the gap in r²SCAN of a compound with moments on an open d shell can be several times too narrow."]}}